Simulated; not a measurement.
{"material": "amorphous SiO₂/largely crystalline HfO₂ with an oxide layer of 75% Sc and 25% Mg", "family": "dipole layers between amorphous silica and largely crystalline hafnia", "design": {"dopant": "Mg", "codopant": "Sc", "share": 75}, "added_cations_1e14_per_cm2": {"Mg": 1.81, "Sc": 5.44}, "method": "Learned potentials made this structure. NEP89 quenched the two films, and PET-MAD relaxed them, and then, with every mass set to 25 u, melted the middle of the stack at 5000 K, held it at 3200 K for 4.5 ps, cooled it to 1400 K in 9 ps and then to 100 K, and relaxed it. r²SCAN at 500 eV (PAW, Γ point, dipole correction) then relaxed it for up to 12 steps, towards 0.12 eV/Å. Atoms tagged 0 stayed where the potentials put them, and those tagged 2 moved as one body. The undoped stacks' and crystalline oxides' values were calculated beforehand in the DFT code, with the same PAW files. A threshold shift is the vacuum step of a blank, which is the same stack with a layer of HfO₂, less this stack's.", "check_against_measurements": "This method missed its check: for six elements, differences between mean shifts were 0.32 V off, where 0.25 was allowed and predicting no change gives 0.44. That supports a large change's direction, and not its size. The other quantities are unchecked. Measured with Sc alone, in other stacks: −0.05 V for a whole film of its oxide, with fixed charge taken out (Adachi et al., ECS Transactions 11(4), 157, 2007).", "limits": "There is no silicon channel, gate metal or fixed charge, and the layer was put at the interface by hand. The potentials have no explicit long-range electrostatics. PET-MAD's energies favour large dipoles more than r²SCAN's do, so it probably exaggerates differences between layers. The slab's free faces can set its gap. The melt's height is fixed by an assumed volume for each oxide, which the added thickness mostly repeats.", "note": "This is one small glass. Its step scatters from glass to glass by 0.6 to 1.2 V, depending on the layer, so only the mean of many is a prediction. A state's shares are as the DFT code divides it among the atoms, and another division would give other shares.", "zero_of_the_shifts": "The blank only adds HfO₂ to HfO₂, which should shift nothing, yet its vacuum step lies 0.26 ± 0.05 V from that of the stack with no layer, for an unknown cause. So the zero of these shifts is unsure by about that much, and those from the blank were mostly more negative than the measured ones. This layer's mean shift is negative from the blank and positive from the stack with no layer, so the calculation doesn't show which way it moves a threshold.", "threshold_shift_of_all_cells_V": {"mean": -0.183, "standard_error": 0.07, "cells": 128, "mean_from_the_stack_with_no_layer": 0.082}, "r2SCAN": {"vacuum_step_hafnia_less_silica_eV": -2.446, "slab_gap_eV": 3.505, "highest_filled_state_shares": {"Si": 0.04, "O": 0.94, "Hf": 0.0, "Sc": 0.0, "Mg": 0.02}, "lowest_empty_state_shares": {"Si": 0.0, "O": 0.4, "Hf": 0.56, "Sc": 0.03, "Mg": 0.0}, "threshold_shift_V": 0.581, "largest_force_left_eV_per_angstrom": 0.084, "dopants": {"Mg": {"effective_coordination_number": 4.17, "oxygen_bond_angstrom": 2.005, "share_of_its_oxygens_on_Si": 0.44, "share_of_its_oxygens_on_Hf": 0.89}, "Sc": {"effective_coordination_number": 5.18, "oxygen_bond_angstrom": 2.093, "share_of_its_oxygens_on_Si": 0.32, "share_of_its_oxygens_on_Hf": 0.84}}, "Si_O_Si_bridges": 41, "oxygens_on_one_Si": 14, "O_O_bonds": 0}, "structure_from_the_learned_potentials": {"cell_angstrom": [10.5, 10.5, 29.0], "elements": "Si O O O O Si O Si O O O O O O O O Si O O O O Si Si O Si Si Si Si O O O O O O O O O Si O O O Si Si O O O Si O Si Si Si Si O O Si O O O O O O O Si Si O O Si Si O Si O O O O O O O Hf O O O O O O Hf Hf Hf Hf Hf Hf Hf O O Hf Hf Hf Hf Hf Hf Hf Hf Hf Hf O O O O O Hf O O O Hf O O Hf O O O O O O O O O O O O O Hf O O Hf O O O O O Hf O O O O O Sc Sc O O O O Mg Sc O O O Sc O O O Mg Sc O Sc", "tags": "0000011001100101111111111000100010000001101111100111010010010100111111102211121211121211122221211111122122122111212211122212221222112222111221121111111111111111111", "positions_angstrom": [[9.438, 1.567, 7.583], [3.667, 6.087, 7.743], [10.252, 8.343, 5.963], [7.912, 2.169, 7.736], [0.241, 3.894, 8.864], [2.304, 5.846, 11.88], [10.438, 6.857, 14.788], [0.986, 3.529, 7.491], [6.335, 0.138, 7.498], [6.34, 5.764, 11.974], [7.45, 1.848, 11.575], [3.45, 8.221, 9.266], [4.907, 9.695, 5.606], [10.044, 0.446, 11.613], [9.073, 8.654, 8.462], [7.044, 6.609, 17.851], [2.295, 3.217, 13.69], [3.424, 2.339, 12.966], [1.228, 5.824, 10.647], [5.978, 1.81, 13.764], [4.048, 10.446, 13.922], [6.245, 7.164, 11.128], [0.294, 5.562, 15.732], [2.564, 7.225, 12.695], [10.37, 5.057, 9.995], [6.342, 1.71, 7.853], [2.511, 9.424, 8.676], [1.383, 8.343, 6.166], [9.199, 8.99, 15.63], [2.467, 2.821, 7.613], [5.47, 8.047, 7.546], [5.261, 2.635, 7.037], [1.886, 5.725, 16.045], [9.355, 0.16, 6.802], [1.267, 4.969, 6.817], [10.402, 2.577, 6.727], [9.43, 6.233, 9.203], [3.481, 10.419, 6.018], [10.253, 1.352, 8.977], [1.685, 10.295, 9.784], [5.507, 6.73, 9.725], [2.72, 5.62, 6.496], [7.502, 1.712, 13.184], [9.609, 4.415, 11.22], [5.917, 1.881, 9.373], [5.387, 8.133, 12.114], [9.553, 10.188, 12.985], [7.583, 8.795, 6.217], [6.082, 9.27, 6.682], [5.956, 2.018, 10.931], [4.571, 1.208, 13.085], [9.104, 7.755, 9.779], [2.229, 6.995, 5.732], [10.252, 4.264, 14.928], [9.071, 9.065, 6.873], [2.196, 9.582, 5.447], [7.777, 6.994, 14.776], [1.453, 8.596, 7.772], [3.56, 4.339, 5.83], [7.739, 7.714, 10.685], [3.37, 10.364, 7.658], [10.17, 8.856, 10.434], [4.518, 7.212, 8.555], [3.714, 2.834, 6.516], [8.007, 0.155, 13.529], [2.741, 3.325, 15.282], [9.151, 7.8, 14.528], [5.041, 4.806, 12.156], [8.633, 2.602, 13.903], [0.079, 10.474, 10.1], [5.002, 0.856, 11.564], [3.457, 1.497, 5.587], [0.292, 9.822, 21.526], [3.796, 2.048, 21.734], [6.108, 5.166, 16.039], [9.882, 5.51, 17.085], [2.227, 8.674, 19.895], [7.295, 0.576, 23.115], [5.664, 0.488, 19.275], [7.291, 9.822, 21.528], [4.198, 3.639, 17.45], [5.272, 3.142, 19.836], [5.993, 0.967, 16.381], [5.543, 6.983, 23.546], [7.266, 6.345, 19.823], [3.794, 0.574, 23.114], [10.291, 2.182, 15.312], [7.255, 9.722, 19.347], [0.072, 4.572, 18.986], [2.043, 8.413, 22.011], [9.044, 3.166, 22.03], [9.042, 4.54, 23.5], [2.044, 1.726, 23.55], [6.316, 7.276, 16.093], [5.543, 8.413, 22.01], [0.274, 8.299, 19.26], [3.391, 10.387, 19.279], [5.65, 2.166, 18.042], [4.157, 4.936, 15.652], [3.945, 4.588, 19.344], [7.549, 10.317, 15.886], [7.292, 5.833, 23.125], [3.792, 5.833, 23.124], [0.732, 6.439, 19.22], [9.042, 6.982, 23.546], [5.542, 9.787, 23.477], [1.621, 0.878, 19.051], [2.041, 4.54, 23.499], [5.544, 3.165, 22.031], [5.874, 8.353, 19.937], [9.636, 2.796, 19.728], [8.753, 7.983, 19.901], [0.293, 5.832, 23.124], [4.329, 6.982, 15.458], [3.791, 4.573, 21.545], [0.294, 0.576, 23.114], [5.352, 5.891, 19.969], [3.742, 1.073, 17.602], [5.427, 3.43, 11.437], [0.292, 4.574, 21.544], [5.543, 4.541, 23.499], [7.294, 4.575, 21.544], [3.591, 6.18, 18.073], [0.293, 2.051, 21.735], [9.046, 9.785, 23.478], [2.042, 6.982, 23.544], [3.889, 8.985, 17.898], [3.793, 7.296, 21.729], [0.292, 7.296, 21.727], [9.043, 8.412, 22.011], [9.216, 10.302, 19.11], [9.025, 1.112, 16.573], [2.045, 3.165, 22.03], [9.044, 1.725, 23.552], [7.293, 7.296, 21.728], [7.295, 2.051, 21.736], [0.339, 3.109, 17.373], [8.603, 5.065, 19.205], [10.208, 1.389, 18.514], [5.546, 1.725, 23.553], [2.044, 9.788, 23.479], [2.07, 3.746, 19.414], [0.854, 8.564, 17.416], [3.788, 9.821, 21.526], [0.793, 9.703, 15.721], [2.618, 7.5, 16.848], [7.32, 3.066, 17.701], [7.16, 9.141, 17.436], [2.63, 8.986, 15.42], [0.886, 2.454, 13.586], [4.243, 7.49, 19.34], [7.87, 4.82, 17.187], [4.606, 4.696, 13.731], [5.882, 9.092, 15.235], [1.227, 1.055, 16.318], [2.354, 2.515, 17.33], [9.428, 8.56, 13.094], [10.463, 0.251, 14.191], [3.745, 5.337, 11.332], [10.036, 3.846, 12.926], [4.311, 10.19, 16.05], [1.846, 4.639, 12.963], [4.011, 8.294, 13.517]]}, "structure_after_r2SCAN": {"cell_angstrom": [10.5, 10.5, 29.0], "elements": "Si O O O O Si O Si O O O O O O O O Si O O O O Si Si O Si Si Si Si O O O O O O O O O Si O O O Si Si O O O Si O Si Si Si Si O O Si O O O O O O O Si Si O O Si Si O Si O O O O O O O Hf O O O O O O Hf Hf Hf Hf Hf Hf Hf O O Hf Hf Hf Hf Hf Hf Hf Hf Hf Hf O O O O O Hf O O O Hf O O Hf O O O O O O O O O O O O O Hf O O Hf O O O O O Hf O O O O O Sc Sc O O O O Mg Sc O O O Sc O O O Mg Sc O Sc", "tags": "0000011001100101111111111000100010000001101111100111010010010100111111102211121211121211122221211111122122122111212211122212221222112222111221121111111111111111111", "positions_angstrom": [[9.438, 1.567, 7.583], [3.667, 6.087, 7.743], [10.252, 8.343, 5.963], [7.912, 2.169, 7.736], [0.241, 3.894, 8.864], [2.352, 5.795, 11.786], [10.601, 6.771, 14.586], [0.986, 3.529, 7.491], [6.335, 0.138, 7.498], [6.366, 5.782, 11.94], [7.548, 1.818, 11.498], [3.45, 8.221, 9.266], [4.907, 9.695, 5.606], [10.048, 0.45, 11.54], [9.073, 8.654, 8.462], [7.178, 6.485, 17.649], [2.392, 3.158, 13.56], [3.524, 2.297, 12.828], [1.254, 5.803, 10.582], [6.076, 1.79, 13.693], [4.133, 10.442, 13.857], [6.28, 7.174, 11.081], [0.443, 5.488, 15.545], [2.605, 7.16, 12.615], [10.372, 5.064, 9.969], [6.342, 1.71, 7.853], [2.511, 9.424, 8.676], [1.383, 8.343, 6.166], [9.347, 8.863, 15.485], [2.467, 2.821, 7.613], [5.47, 8.047, 7.546], [5.261, 2.635, 7.037], [2.034, 5.642, 15.852], [9.355, 0.16, 6.802], [1.267, 4.969, 6.817], [10.402, 2.577, 6.727], [9.43, 6.233, 9.203], [3.481, 10.419, 6.018], [10.253, 1.352, 8.977], [1.717, 10.319, 9.782], [5.534, 6.72, 9.697], [2.72, 5.62, 6.496], [7.591, 1.663, 13.102], [9.602, 4.446, 11.2], [5.893, 1.888, 9.35], [5.421, 8.153, 12.039], [9.614, 10.118, 12.872], [7.583, 8.795, 6.217], [6.082, 9.27, 6.682], [6.042, 2.0, 10.892], [4.672, 1.182, 13.01], [9.135, 7.756, 9.77], [2.229, 6.995, 5.732], [10.367, 4.178, 14.791], [9.071, 9.065, 6.873], [2.196, 9.582, 5.447], [7.939, 6.851, 14.647], [1.453, 8.596, 7.772], [3.56, 4.339, 5.83], [7.772, 7.732, 10.672], [3.37, 10.364, 7.658], [10.23, 8.847, 10.394], [4.518, 7.212, 8.555], [3.714, 2.834, 6.516], [8.074, 0.089, 13.441], [2.829, 3.237, 15.158], [9.287, 7.685, 14.372], [5.089, 4.794, 12.062], [8.742, 2.516, 13.826], [0.105, 10.477, 10.049], [5.129, 0.801, 11.513], [3.457, 1.497, 5.587], [0.457, 9.685, 21.296], [3.961, 1.911, 21.504], [6.213, 5.097, 15.841], [10.051, 5.462, 16.906], [2.399, 8.526, 19.673], [7.46, 0.438, 22.884], [5.841, 0.37, 19.066], [7.456, 9.684, 21.297], [4.363, 3.508, 17.258], [5.44, 3.022, 19.635], [6.167, 0.836, 16.231], [5.708, 6.845, 23.315], [7.423, 6.207, 19.595], [3.959, 0.437, 22.883], [10.411, 2.099, 15.175], [7.402, 9.592, 19.118], [0.206, 4.451, 18.773], [2.208, 8.276, 21.78], [9.209, 3.029, 21.8], [9.207, 4.403, 23.269], [2.21, 1.588, 23.32], [6.43, 7.194, 15.904], [5.709, 8.275, 21.78], [0.437, 8.145, 19.06], [3.552, 10.26, 19.08], [5.817, 2.071, 17.84], [4.247, 4.872, 15.535], [4.105, 4.46, 19.134], [7.707, 10.205, 15.693], [7.458, 5.695, 22.894], [3.958, 5.696, 22.894], [0.925, 6.3, 19.018], [9.208, 6.844, 23.315], [5.707, 9.65, 23.247], [1.783, 0.737, 18.888], [2.206, 4.403, 23.269], [5.71, 3.027, 21.801], [6.039, 8.213, 19.713], [9.776, 2.662, 19.532], [8.918, 7.844, 19.674], [0.458, 5.694, 22.893], [4.438, 6.924, 15.291], [3.956, 4.435, 21.315], [0.459, 0.438, 22.883], [5.506, 5.761, 19.76], [3.895, 0.962, 17.429], [5.543, 3.418, 11.395], [0.457, 4.436, 21.314], [5.708, 4.403, 23.268], [7.459, 4.437, 21.314], [3.774, 6.039, 17.828], [0.459, 1.914, 21.504], [9.211, 9.648, 23.248], [2.207, 6.844, 23.313], [4.06, 8.862, 17.692], [3.959, 7.159, 21.498], [0.457, 7.158, 21.496], [9.209, 8.274, 21.78], [9.348, 10.194, 18.916], [9.168, 0.981, 16.433], [2.21, 3.027, 21.8], [9.209, 1.587, 23.322], [7.458, 7.158, 21.497], [7.46, 1.913, 21.506], [0.476, 3.007, 17.195], [8.754, 4.932, 18.97], [10.37, 1.252, 18.324], [5.711, 1.588, 23.322], [2.21, 9.65, 23.248], [2.232, 3.61, 19.2], [1.013, 8.448, 17.229], [3.954, 9.684, 21.295], [0.921, 9.601, 15.55], [2.768, 7.415, 16.65], [7.457, 3.001, 17.441], [7.293, 8.99, 17.221], [2.761, 8.896, 15.239], [1.0, 2.354, 13.458], [4.41, 7.356, 19.106], [8.019, 4.747, 16.907], [4.614, 4.646, 13.615], [6.023, 9.002, 15.031], [1.343, 0.938, 16.189], [2.498, 2.396, 17.15], [9.496, 8.492, 12.956], [10.551, 0.164, 14.063], [3.788, 5.285, 11.222], [10.149, 3.755, 12.808], [4.482, 10.102, 15.895], [1.899, 4.563, 12.844], [4.037, 8.252, 13.424]]}, "run_times": ["melt and quench of 2 cells with the learned potential PET-MAD, 64 runs (163 atoms): 2,967 to 6,470 s each on 4 vCPUs (AMD EPYC, Intel Xeon).", "r²SCAN relaxation, 128 runs (163 atoms): 99 to 826 s each on 16 vCPUs (AMD EPYC, Intel Xeon).", "HSE06 single point, 4 runs (163 atoms): 669 to 952 s each on 16 vCPUs (Intel Xeon)."]}